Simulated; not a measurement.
{"formula": "Ti4Nb4Zn", "space_group": "I4/mmm", "property": "orbital make-up of the electronic states", "method": {"name": "r²SCAN, with Löwdin's projections of the states", "program": "our DFT code", "known_error": "In our tests on 61 crystals, our DFT code and VASP agreed within 0.05 eV on a centre and 1 point on a share nine times in ten, but another choice of orbitals often changes a share by 10 to 60% of itself, and typically moves a centre by 0.1 eV, or by 0.3 for an early metal's d and 0.7 for a metal's p."}, "notes": ["Our DFT code projects the states on free atoms' orbitals, made orthogonal by Löwdin's method, and our own script averages over energy, so counts and shares are approximate.", "A shell's centre is the mean energy of the middle 80% of its filled states, over all its element's atoms, and its marks are the means around their 10% and 90% points. Its count includes its share of the bonds, so a formally empty shell has one too.", "In our tests against measurement (in arXiv:1505.05245 and arXiv:2007.11150), r²SCAN put the d states of Zn and Cd 1.6 to 3.2 eV too high.", "Energies are from the Fermi level, and states are counted down to −17 eV. A shell may have gaps between its marks, so its centre is a mean and needn't be a level. Weight in a distant band can pull a mark far out, and the centre too.", "Densities of states are of both spins, and are converged to about 5%, except beside narrow peaks and in dips. Those at the Fermi level are averaged over about 0.1 eV, so beside a steep edge they take in its tail.", "The rest of the states lies in shells that aren't named, such as most elements' outer s, or in no orbital, as between the atoms. Most metals' empty p shells aren't projected on, so their neighbours' counts and shares take in part of that weight."], "values": {"filled_shells": {"Ti 3d": {"electrons_per_atom": 2.9, "centre_eV": -1.14, "lower_mark_eV": -2.9, "upper_mark_eV": -0.2}, "Nb 4d": {"electrons_per_atom": 4.5, "centre_eV": -1.58, "lower_mark_eV": -3.0, "upper_mark_eV": -0.3}, "Zn 3d": {"electrons_per_atom": 9.9, "centre_eV": -7.05, "lower_mark_eV": -7.1, "upper_mark_eV": -7.0}}, "states_at_the_fermi_level_per_eV_per_atom": 1.2, "mean_states_per_eV_per_atom_in_ranges_from_the_fermi_level": {"−1.5 to 0 eV": 1.43, "−0.3 to 0 eV": 1.51, "0 to 0.3 eV": 0.99, "0 to 1.5 eV": 0.9}, "shares_at_the_fermi_level_percent": {"Ti 3d": 49, "Nb 4d": 34, "the rest": 16}, "states_at_the_fermi_level_per_eV_per_atom_of_its_element": {"Ti 3d": 1.33, "Nb 4d": 0.93, "Zn 3d": 0.016}}, "structure": {"cell": {"a": 9.448, "c": 3.419}, "sites": [["Ti", "8h", 0.3362, 0.3362, 0], ["Nb", "8i", 0.33, 0, 0], ["Zn", "2a", 0, 0, 0]], "relaxed_in": "r²SCAN", "starting_structure": "a calculated one from the Alexandria database"}, "ground_state": {"method": "r²SCAN", "program": "our DFT code", "energy_above_hull_meV_per_atom": 27, "magnetic_order": "none"}, "notes_on_the_results": {"notes": ["Within 1.5 eV of the Fermi level the density of states, per eV and atom and averaged over about 0.1 eV, is highest (1.70) at −0.50 eV. It stays above half of that from −1.63 to +0.78 eV, which reaches beyond those 1.5 eV. Within 1.5 eV of the Fermi level it is lowest (0.70) at +1.00 eV."]}, "run_times": {"this_property": ["Our DFT code, r²SCAN single point with density of states (9 atoms, 11×11×11 k-mesh, 20×20×20 k-mesh for the density of states): 38 s on 16 vCPUs (AMD EPYC)."]}}